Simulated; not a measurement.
{"formula": "Nb5AlSb2", "space_group": "I4/mcm", "property": "optical response and colour of a metal", "method": {"name": "r²SCAN", "program": "dft", "known_error": "In our tests on 21 metals, its reflectance near 633 nm missed the measured one by 4 percentage points in the median, but by 19 to 28 in copper, TiN and AuAl₂, and in an earlier test by 38 in VN."}, "notes": ["The spectrum is that of independent particles, without local fields or spin–orbit coupling. The free electrons' damping isn't calculated, but taken as 0.1 eV. The transitions between bands are smeared by 0.1 eV, and their lifetimes, which would smooth peaks and dips, are left out.", "A reflectance is a flat surface's at normal incidence, and the colour is that of its mirror reflection in daylight. They and ε are means over polarisations. The film is free-standing and has that mean ε, and the sunlight is AM1.5G. The sphere is far smaller than the wavelength, and a value for a range is a mean over photon energy.", "The lowest plasmon is taken as the first energy at which ε₁ rises through zero with an ε₂ under 2, or under 5 if that zero is sharp. The strongest peak of energy loss can lie far higher. Over 8 eV ε₁ often grazes zero, so the plasmon can be many eV wide, and another zero could have counted. Its energy hasn't been tested against measurement."], "structure": {"cell": {"a": 10.597, "c": 5.237}, "sites": [["Nb", "4b", 0, 0.5, 0.25], ["Nb", "16k", 0.0726, 0.2203, 0], ["Al", "4a", 0, 0, 0.25], ["Sb", "8h", 0.1683, 0.6683, 0]], "relaxed_in": "r²SCAN", "starting_structure": "a guess, made by putting other elements into another crystal's structure, and relaxing or resizing it with learned potentials"}, "values": {"unscreened_plasma_energy_of_free_electrons_eV": 3.06, "least_unscreened_plasma_energy_over_polarisations_eV": 2.85, "polarisation_of_plasmon_and_onset": "along c", "lowest_plasmon_eV": 19.47, "interband_onset_eV": null, "reflectance_percent": {"450 nm": 51, "550 nm": 55, "633 nm": 56, "650 nm": 57}, "permittivity_at_633_nm": {"ε1": 0.27, "ε2": 23}, "interband_ε2": {"0.5 eV": 75, "0.75 eV": 53, "1 eV": 40, "1.25 eV": 35, "1.5 eV": 29, "2 eV": 23, "3 eV": 15, "5 eV": 9.3}, "colour_CIELAB": {"L*": 79, "a*": 0, "b*": 3, "C*": 3}, "sunlight_absorbed_by_an_opaque_piece_percent": 42, "daylight_through_a_10_nm_film_percent": 20, "width_of_hyperbolic_range_eV": 0.0, "absorption_of_a_small_sphere_in_water_um2_per_um3": {"400 to 700 nm": 13, "700 to 1350 nm": 4.3}, "mean_interband_ε2_from_800_to_2500_nm": 44}, "ground_state": {"method": "r²SCAN", "program": "dft", "energy_above_hull_meV_per_atom": 15, "magnetic_order": "none"}, "notes_on_the_results": {"notes": ["The free electrons' plasma energy is 3.06 eV (2.9 across c and 3.4 along c). The plasmon is given for light polarised along c, where the crystal conducts best. That polarisation's ε₁ first rises through zero at 2.08 eV, but with an ε₂ of 20 that is too damped to count as a plasmon. The lowest zero that is sharp, or has little loss, is the plasmon at 19.47 eV.", "Up to 8 eV, the mean ε₂ of the transitions between bands has a local peak of 10 at 7.0 eV. For light polarised along c, the ε₂ of the transitions between bands is already over 1 at 0.3 eV, the lowest energy that is looked at, so no onset is given. A clear window, in which it stays under 1 just above the plasmon, is looked for only where the plasmon lies under 5 eV.", "At 633 nm, by axis, ε is 1.6 + 24i across c and −2.4 + 22i along c.", "The absorption of a small sphere of it in water has no strong, clear peak between 0.5 and 5 eV, but rises to 55 μm² per μm³ by 5 eV. The sphere's plasmon needs ε₁ near −3.5 and a small ε₂.", "From 0.57 eV to 2.08 eV, ε₁ is negative for one polarisation and positive for another, and that is the widest of several such stretches. But to count as hyperbolic it has to be larger in size than ε₂ in both, and no such range is 0.05 eV wide. Within that stretch it comes nearest at 1.79 eV, where ε is 3.3 + 27i across c and −3.4 + 27i along c."]}, "run_times": {"this_property": ["r²SCAN single point with independent-particle optics (16 atoms, 192 k-points, 237 bands, k·p interpolation between the k-points): 2.6 min on 4 vCPUs (AMD EPYC)."]}}